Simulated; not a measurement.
{"formula": "C7H7NO6Sr", "space_group": "P-1", "property": "point defect", "of": {"defect": "F on O's site", "site": ["O", "2i", 0.3518, 0.8509, 0.4703]}, "method": {"name": "HSE06 supercell at one k-point, with the atoms held where r²SCAN+rVV10 left them after a search in PBEsol, and corrected for its size", "program": "VASP 6.6.1, with our DFT code for the band gap and the permittivities, and pydefect 0.10.1 for the correction"}, "notes": ["Only the nearest neighbours are listed, so longer bonds may be left out.", "The remaining notes are on the crystal's structure and ground state.", "The gap in r²SCAN+rVV10 is typically 20 to 30% too narrow, by our tests."], "caution": "Some of these results are doubtful; see the notes after them.", "values": {"host_band_gap_eV": 4.77, "stable_charges": null, "transition_levels": [{"charges": "+1/-1", "above_valence_band_eV": null, "below_conduction_band_eV": null}]}, "structure": {"cell": {"a": 7.656, "b": 7.966, "c": 8.036, "alpha": 88.43, "beta": 71.37, "gamma": 72.68}, "sites": [["Sr", "2i", 0.1929, 0.151, 0.369], ["C", "2i", 0.1304, 0.872, 0.1738], ["C", "2i", 0.1762, 0.6948, 0.0844], ["C", "2i", 0.1825, 0.6757, 0.9114], ["C", "2i", 0.2108, 0.4854, 0.6554], ["C", "2i", 0.211, 0.5436, 0.1752], ["C", "2i", 0.2239, 0.5077, 0.8353], ["C", "2i", 0.2608, 0.3639, 0.9358], ["O", "2i", 0.0275, 0.9023, 0.3335], ["O", "2i", 0.1325, 0.6229, 0.5915], ["O", "2i", 0.201, 0.9846, 0.0864], ["O", "2i", 0.2743, 0.3331, 0.5788], ["O", "2i", 0.3518, 0.8509, 0.4703], ["O", "2i", 0.4445, 0.9351, 0.7574], ["N", "2i", 0.2533, 0.3809, 0.1033], ["H", "2i", 0.1478, 0.7902, 0.8385], ["H", "2i", 0.2021, 0.5553, 0.3124], ["H", "2i", 0.2924, 0.2313, 0.8803], ["H", "2i", 0.2794, 0.7664, 0.5071], ["H", "2i", 0.3558, 0.9411, 0.8785], ["H", "2i", 0.3782, 0.9192, 0.6766], ["H", "2i", 0.4899, 0.7836, 0.4284]], "relaxed_in": "r²SCAN+rVV10", "starting_structure": "a measured one from the Crystallography Open Database"}, "ground_state": {"method": "r²SCAN+rVV10", "program": "our DFT code", "energy_above_hull_meV_per_atom": 145, "magnetic_order": "none"}, "notes_on_the_results": {"notes": ["Charges from +1 to −1 were calculated, in a supercell of 88 atoms whose images lie 9.2 Å apart. There, at one mean-value k-point, away from Γ, VASP relaxed 13 defect structures with PBEsol, and then, with r²SCAN+rVV10, the best at each charge that the defect held. A relaxation stops, often at its first step in the second functional, once it is predicted to gain under 4 meV more in the first or 8 meV in the second, and that gain is counted. One that runs out of steps may have up to 50 meV left. The size correction (after Kumagai and Oba) uses a static permittivity of 3.7 to 5.4 by axis. Of three sites it is on the one that is lowest at a charge of +1, by 0.76 and 0.85 eV in PBEsol. Its other charges were started only there, and on another site its levels may differ. Of the six sites that O has, only three were calculated.", "VASP then ran HSE06 on two of the defect's structures and on the perfect cell, with the atoms held. Those are the states that were stable in r²SCAN or might become so, and the hybrid hasn't tested any other charge. The valence-band top is the perfect cell's highest level, moved by r²SCAN's step from its k-point to the true top, and the gap of 4.8 eV is HSE06's by our DFT code.", "As the Fermi level rises through the gap, the defect's charge seems to go from +1 to −1. (+1/−1) isn't settled: at a charge of 0, the search for a trapped electron found only one that has at most a quarter of its orbital on any one atom, and whose depth this method can't give. Such a carrier can still be a small polaron that one atom shares with its neighbours. By r²SCAN or r²SCAN+rVV10, with the self-interaction taken out, most that we examined had over two thirds of their orbital on seven atoms. Whatever that state's energy, the charges +1 and −1 cross 3.50 eV above the valence-band top and 1.27 eV below the conduction-band bottom, so the donor level is at least that deep. The charge of −1 may not be stable at all, since the state at a charge of 0 may lie lower.", "Counting from the valence-band top, the study from r²SCAN+rVV10's energies, in the same gap, has (+1/−1) unsettled at 3.38 eV. Not all of that study's levels are settled.", "At a charge of +1, it has 2 H at 1.29 to 1.44 Å, where O had 2 H at 0.98 Å. At a charge of −1, it has 1 H at 1.43 Å, where O had 2 H at 0.98 Å (of which 2 H are now 2.01 to 2.77 Å away), and lies 0.5 Å off the site, and one H atom has moved 1.9 Å away from the defect's site.", "HSE06 often makes so wide a gap too narrow, by a few tenths of an eV or, in the widest, by over 2 eV, so levels may lie further from one edge or both than is given, and one just inside the true gap may be missed."], "on_the_method": {"known_error": "Twenty donors' levels were 0.13 eV from measured ones on average, but the eight deeper than 0.1 eV were 0.3 off and the worst 1.2."}}, "run_times": {"this_property": ["Our DFT code, r²SCAN single point, 2 runs (44 atoms): 8 s (3×3×3 k-mesh) and 19 s (96 k-points) on 16 vCPUs (AMD EPYC).", "Our DFT code, r²SCAN single point with band energies, 3 runs (44 atoms, 3×3×3 k-mesh): from 11 s (bands at 15 k-points) to 22 s (bands at 124 k-points) on 16 vCPUs (AMD EPYC), summing to 50 s.", "Our DFT code, HSE06 single point with band energies (44 atoms, 12 k-points, bands at 5 k-points): 4.3 min on 16 vCPUs (Intel Xeon).", "Our DFT code, r²SCAN single point with band energies (44 atoms, 48 k-points, bands at 4 k-points): 18 s on 16 vCPUs (Intel Xeon).", "Our DFT code, r²SCAN DFPT Γ-point phonons, permittivity and Born charges with their ground state (44 atoms, 3×3×3 k-mesh, further k-points of its own for the field's response): 2.6 min on 16 vCPUs (Intel Xeon).", "pydefect, finite-size charge corrections, 23 runs: 2 to 7 s each on 4 vCPUs (AMD EPYC), summing to 62 s.", "Its runs, timed or not, include those on the perfect crystal, and the semilocal search for the defect's structures."]}}